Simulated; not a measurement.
{"formula": "LiInGaCl5", "space_group": "C2/c", "property": "relaxed structure and formation energy", "method": {"name": "r²SCAN+rVV10", "program": "dft"}, "notes": ["A learned potential took the relaxation's first steps, and DFT finished it. No distortion of lower symmetry was looked for, except any that an order of spins or orbitals brings, so the crystal may be unstable against one.", "The hull is built from a list of measured and predicted phases of these elements, in the same method. Most of those were relaxed by a learned potential and then loosely by DFT, which in a few left the potential's cell as it was.", "A label such as Cl1 counts that element's sites, in the structure's order.", "The formation energy is relative to bcc Li, fcc In, α-Ga and Cl₂ molecules.", "Our list of phases has no other structure of this formula, so none was compared.", "The gap of a halide in r²SCAN+rVV10 is typically 25 to 35% too narrow, by our tests."], "structure": {"cell": {"a": 8.938, "b": 11.523, "c": 8.721, "beta": 111.6}, "sites": [["Li", "4a", 0, 0, 0], ["In", "4e", 0, 0.3116, 0.25], ["Ga", "4e", 0, 0.6771, 0.25], ["Cl", "4e", 0, 0.0693, 0.25], ["Cl", "8f", 0.1198, 0.2111, 0.6252], ["Cl", "8f", 0.177, 0.4235, 0.9438]], "relaxed_in": "r²SCAN+rVV10", "before_relaxation": {"source": "a calculated one from the Alexandria database", "space_group": "C2/c", "cell": {"a": 9.372, "b": 11.935, "c": 8.888, "beta": 110.7}, "sites": [["Li", "4a", 0, 0, 0], ["In", "4e", 0, 0.3039, 0.25], ["Ga", "4e", 0, 0.6769, 0.25], ["Cl", "4e", 0, 0.0654, 0.25], ["Cl", "8f", 0.1166, 0.2135, 0.6261], ["Cl", "8f", 0.1674, 0.4242, 0.9353]]}}, "values": {"formation_energy_eV_per_atom": -1.482, "energy_above_hull_meV_per_atom": 34, "cohesive_energy_eV_per_atom": 3.21, "band_gap_eV": 3.59, "gap_is_direct": false, "least_direct_gap_eV": 3.62, "density_g_per_cm3": 2.93, "volume_Å3_per_atom": 26.1, "magnetic_order": "none", "dimensions_of_bonding": 3, "is_polar": false, "nearest_neighbours_Å": {"Ga–Cl": 2.18, "Li–Cl": 2.32, "In–Cl": 2.79}, "neighbours": {"Li": "6 Cl (2 at 2.32, 2 at 2.72 and 2 at 2.88 Å, the nearest two 180° apart) [LiCl₆ octahedron, uneven bonds, angles 85 to 95°]", "In": "5 Cl (1 at 2.79, 2 at 3.17 and 2 at 3.26 Å) [2 more Cl at 3.56 Å]", "Ga": "4 Cl (2 at 2.18 and 2 at 2.20 Å) [GaCl₄ tetrahedron, angles 106 to 116°]", "Cl1": "2 Li at 2.32 Å (140° apart) and 1 In at 2.79 Å", "Cl2": "1 Ga at 2.20 Å, 1 Li at 2.72 Å and 2 In at 3.17 and 3.26 Å", "Cl3": "1 Ga at 2.18 Å and 1 Li at 2.88 Å"}, "lowest_mixture_of_other_formulas": [{"formula": "InGaCl4", "space_group": "P2/c", "share_of_atoms": 0.75, "formation_energy_eV_per_atom": -1.314, "structure_is_by_analogy": true}, {"formula": "LiCl", "space_group": "Fm-3m", "share_of_atoms": 0.25, "formation_energy_eV_per_atom": -2.126, "structure_is_from": "the Materials Project"}], "energy_above_that_mixture_meV_per_atom": 34}, "notes_on_the_results": {"notes": ["Through its 6 Cl, Li shares edges with 2 In, and corners with 2 Li (Li–Cl–Li 140°), 2 In and 4 Ga. Through its 5 Cl, In shares edges with 2 Li and 2 In, and corners with 2 Li and 4 Ga. Through its 4 Cl, Ga shares corners with 4 Li and 4 In.", "No moments survive from a start with parallel spins.", "The band gap is indirect, from Γ to a point near k = (0.29, 0.06, −0.15). At their nearest, the two edges' k-points lie 0.21 Å⁻¹ apart. The least direct gap lies at a point near k = (0.22, 0, −0.1). Here k is in the reciprocal axes of the conventional cell."], "on_the_method": {"known_error": "On compounds with a large volume per atom in our tests, it missed measured formation enthalpies by 0.06 eV per atom and volumes by 1.7% on average. Its competing phases and elements may have used any of our builds. Put on one zero, their energies agreed within 0.13 meV per atom in nine of ten, but about one magnetic run in fifty ended in another state."}}, "run_times": {"relaxation_and_ground_state": ["The learned potential PET-MAD, first guess at the structure, which DFT may not use (16 atoms): 11 s on 4 vCPUs (Intel Xeon).", "r²SCAN+rVV10 single point (16 atoms, 3×3×3 k-mesh, spin-polarised): 8 s on 16 vCPUs (Intel Xeon).", "r²SCAN+rVV10 relaxation, 2 runs (16 atoms): 14 s (3×3×3 k-mesh, 9 steps) and 24 s (100 k-points, 2 steps) on 16 vCPUs (Intel Xeon).", "r²SCAN+rVV10 single point with band energies, 2 runs (16 atoms, 24 k-points): 12 s (bands at 16 k-points) and 13 s (bands at 75 k-points) on 16 vCPUs (Intel Xeon).", "Together these used 20 vCPU-minutes."]}}